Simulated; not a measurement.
{"formula": "Li2PdRhF8", "space_group": "Cmmm", "property": "electric field gradients and quadrupole couplings", "method": {"name": "r²SCAN", "program": "dft", "known_error": "In our tests on 74 crystals, none a known magnet or with a U, 83 quadrupole couplings lay typically 10% from the measured ones, but small ones can be far off, and in four salts with nearly degenerate d orbitals Fe's Mössbauer splittings were mostly 1.6 to 3 times too large."}, "notes": ["The gradients are for atoms at rest. Vzz is the tensor's principal value of largest size. A coupling is the size of eQVzz/h, for the isotope's tabulated quadrupole moment Q (Stone, IAEA, INDC(NDS)-0833, 2021). A site's number counts its element's sites in the structure's order.", "The gradients are those of the magnetic state, whose order, uneven filling of the orbitals or slight distortion can give a site a gradient or an asymmetry that the structure's symmetry forbids. Where it makes a site's atoms differ, the largest is given. An NQR line leaves out the hyperfine field of that order, which would split it.", "The remaining notes are on the crystal's structure and ground state.", "r²SCAN can choose the wrong magnetic order, or give one to a crystal that really has none."], "caution": "Some of these results are doubtful; see the notes after them.", "values": {"sites": {"Li": {"Vzz_1e21_V_per_m2": 0.055, "asymmetry": 0.63, "Vzz_axis": "along b (towards a neighbouring F)", "isotope": "7Li", "quadrupole_coupling_size_MHz": 0.053, "highest_NQR_line_MHz": 0.028}, "Pd": {"Vzz_1e21_V_per_m2": null}, "Rh": {"Vzz_1e21_V_per_m2": -12.0, "asymmetry": 0.32}, "F1": {"Vzz_1e21_V_per_m2": 19.3, "asymmetry": 0.15}, "F2": {"Vzz_1e21_V_per_m2": 15.5, "asymmetry": 0.24}, "F3": {"Vzz_1e21_V_per_m2": -14.4, "asymmetry": 0.61}}}, "structure": {"cell": {"a": 6.417, "b": 6.657, "c": 6.343}, "sites": [["Li", "4k", 0, 0, 0.2624], ["Pd", "2b", 0.5, 0, 0], ["Rh", "2c", 0.5, 0, 0.5], ["F", "4g", 0.1983, 0, 0], ["F", "4h", 0.1949, 0, 0.5], ["F", "8n", 0, 0.3069, 0.2628]], "relaxed_in": "r²SCAN", "starting_structure": "a calculated one from the Alexandria database"}, "ground_state": {"method": "r²SCAN", "program": "dft", "energy_above_hull_meV_per_atom": 16, "magnetic_order": "ferromagnetic", "kind_of_order_is_decided_in_this_method": false}, "notes_on_the_results": {"notes": ["In 10²¹ V/m², Vzz comes out as +6.04 (asymmetry 0.99) at Pd. That isn't given as a value, since it's what is left of large parts that cancel, on which our codes have disagreed.", "Where the asymmetry is near 1, Vzz's sign and axis say little.", "The remaining notes are on the crystal's structure and ground state.", "The magnetic order is undecided, since the lowest states are too close to rank with confidence.", "The gap depends on the order: in r²SCAN and on the same k-points, another state, with opposed spins and no net moment, has a gap that is 0.06 eV wider.", "Without a U, the gap in r²SCAN of a compound with moments on an open d shell can be several times too narrow."]}, "run_times": {"this_property": ["r²SCAN single point with electric field gradients (12 atoms, 256 k-points, spin-polarised): 27 s on 4 vCPUs (Intel Xeon)."]}}